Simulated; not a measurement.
{"formula": "PrFe2", "space_group": "Fd-3m", "property": "orbital make-up of the electronic states", "method": {"name": "r²SCAN, with Löwdin's projections of the states", "program": "our DFT code", "known_error": "In our tests on 61 crystals, our DFT code and VASP agreed within 0.05 eV on a centre and 1 point on a share nine times in ten, but another choice of orbitals often changes a share by 10 to 60% of itself, and typically moves a centre by 0.1 eV, or by 0.3 for an early metal's d and 0.7 for a metal's p."}, "notes": ["Our DFT code projects the states on free atoms' orbitals, made orthogonal by Löwdin's method, and our own script averages over energy, so counts and shares are approximate.", "A shell's centre is the mean energy of the middle 80% of its filled states, over all its element's atoms, and its marks are the means around their 10% and 90% points. Its count includes its share of the bonds, so a formally empty shell has one too.", "Energies are from the Fermi level, and states are counted down to −12 eV, or −17 for Pr 5d. A shell may have gaps between its marks, so its centre is a mean and needn't be a level. Weight in a distant band can pull a mark far out, and the centre too.", "Densities of states are of both spins, and are converged to about 5%, except beside narrow peaks and in dips. Those at the Fermi level are averaged over about 0.1 eV, so beside a steep edge they take in its tail.", "The rest of the states lies in shells that aren't named, such as most elements' outer s, or in no orbital, as between the atoms. Most metals' empty p shells aren't projected on, so their neighbours' counts and shares take in part of that weight.", "The d shell of Pr is wide enough to take in part of the neighbours' states, so its weight in the filled states and at the Fermi level can be too high.", "The remaining notes are on the crystal's structure and ground state.", "A real form can lie above another if it is made at high pressure or temperature. DFT can also misrank two forms, as r²SCAN puts rutile above anatase, and hcp Co above bcc.", "Pr is calculated as trivalent, with its 4f electrons held in the core, so their moment and levels are left out. Its PAW file is pslibrary's, regenerated with an added f projector that was set by agreement with VASP.", "r²SCAN puts the magnetic metals Cr, Fe and Co too low in energy beside many of their compounds, so one that has been made can seem unstable, most of all where that element is among its competing phases.", "r²SCAN can give a metal moments that are too large, or that the real one lacks, and can choose the wrong order."], "caution": "The crystal's structure or ground state is in some doubt; see the notes after the results.", "structure": {"origin_choice": 2, "cell": {"a": 7.542}, "sites": [["Pr", "8a", 0.125, 0.125, 0.125], ["Fe", "16d", 0.5, 0.5, 0.5]], "relaxed_in": "r²SCAN", "starting_structure": "a calculated one from the Materials Project"}, "values": {"filled_shells": {"Pr 5d": {"electrons_per_atom": 2.7, "centre_eV": -2.07, "lower_mark_eV": -4.2, "upper_mark_eV": -0.5}, "Fe 3d": {"electrons_per_atom": 6.7, "centre_eV": -2.42, "lower_mark_eV": -3.8, "upper_mark_eV": -0.7}}, "states_at_the_fermi_level_per_eV_per_atom": 0.89, "mean_states_per_eV_per_atom_in_ranges_from_the_fermi_level": {"−1.5 to 0 eV": 1.24, "−0.3 to 0 eV": 0.81, "0 to 0.3 eV": 0.94, "0 to 1.5 eV": 1.01}, "shares_at_the_fermi_level_percent": {"Fe 3d": 63, "Pr 5d": 16, "the rest": 21}, "states_at_the_fermi_level_per_eV_per_atom_of_its_element": {"Pr 5d": 0.43, "Fe 3d": 0.84}}, "ground_state": {"method": "r²SCAN", "program": "our DFT code", "energy_above_hull_meV_per_atom": 221, "magnetic_order_without_4f_moments": "ferromagnetic"}, "notes_on_the_results": {"notes": ["Within 1.5 eV of the Fermi level the density of states, per eV and atom and averaged over about 0.1 eV, is highest (2.27) at −0.85 eV. It stays above half of that from −1.18 to −0.53 eV. Within 1.5 eV of the Fermi level it is lowest (0.55) at +0.60 eV.", "The remaining notes are on the crystal's structure and ground state.", "Another structure of this formula, one built by analogy with a form of TbFe₂, in space group P6_3/mmc, lies 30 meV per atom below the crystal."]}, "run_times": {"this_property": ["Our DFT code, r²SCAN single point with density of states (6 atoms, 8×8×8 k-mesh, 15×15×15 k-mesh for the density of states, spin-polarised): 35 s on 4 vCPUs (AMD EPYC)."]}}